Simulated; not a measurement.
{"conductor": "Al3Sc (L12)", "grain_boundary": "asymmetric 35.4° boundary (1 -4 1)/(-11 -4 5) (Σ27)", "series": ["Asymmetric high-angle grain boundaries in Al3Sc (L12)", "The asymmetric 35.4° boundary (1 -4 1)/(-11 -4 5) (Σ27) in cubic conductors"], "method_of_the_energies": "Plane-wave PAW DFT in our DFT code, at 0 K, without vibrations or spin–orbit coupling. The periodic cell has 388 atoms, and two boundaries about 16 Å apart, which an inversion makes alike. r²SCAN relaxed its atoms (to 0.015 eV/Å, on a coarser mesh, and without the program's test for saddles) and its third vector. The energies are single points on a mesh of 10 k-points in the whole zone, in a single layer along the normal, with a Gaussian smearing of 0.15 eV extrapolated to none, and with the search for lower electronic states on. Those in PBEsol and RPBE are on r²SCAN's structures, scaled evenly to each method's own bulk volume. The plane waves fade out smoothly around 450 eV in r²SCAN, 450 eV in PBEsol and 450 eV in RPBE. The boundary's energy is the excess over the perfect crystal, on the same k-points in the plane, so that much of their error cancels.", "method_of_the_resistance": "Landauer transmission at zero bias between two semi-infinite perfect crystals, from plane-wave PAW DFT in our DFT code, in r²SCAN, PBEsol and LAK (the meta-GGA of Lebeda, Aschebrock and Kümmel), all on one structure. The junction's potential comes from a slab of 570 atoms, with about 15 Å or more of each crystal, k-points that span 38 Å or more, a Gaussian smearing of 0.1 eV and no search for lower electronic states. Each crystal's potential comes from a bulk run of its own. The plane waves fade out smoothly around 330 eV in r²SCAN, 300 eV in PBEsol and 570 eV in LAK. The conductance per area, G, is averaged over the electrons' energies at 300 K, with the atoms at rest, and is summed over 26 inequivalent k-points in r²SCAN, on a fixed mesh of 8×6. With G₁ and G₂ the perfect crystals' ballistic conductances, the specific resistance is 1/G − (1/G₁ + 1/G₂)/2, a formula that takes the arriving electrons' directions to be randomised. 1 fΩ m² is 10⁻¹⁵ Ω m². The junction is one boundary of the periodic cell, cut midway to the next on each side, and not relaxed again. The program's second, refined self-consistent run was left out.", "structure_found_by": "Learned potentials only proposed the structures. 4 independent searches, and one more from their best, made 11,318 trials on the learned NEP89 and PET-MAD-XS, many with annealing, that varied the grains' slide and the boundary's number of atoms, and exchanged unlike atoms, at the crystal's own composition. The learned PET-MAD ranked the best, and another learned potential annealed the lowest again. r²SCAN relaxed 20 candidates, and this is the lowest that ended soundly, as the relaxation's mesh ranked them. No larger repeat was tried, and the search kept the boundary to a layer about 10 Å thick.", "tests": "These tests began from our usual meshes, which have a single layer of k-points along the normal. We tested one randomly drawn high-angle boundary in each of nine conductors, in r²SCAN. Grains about 1.7 times as thick changed the energy by at most 3%. Outside MoSi2, they changed the resistance by 4% in Cu and by under 2% in the rest. In six, 18 Å of each crystal in place of 11, and a finer sum over k-points, each changed the resistance by under 1%. MoSi2's changed by 7% with a longer slab and by 2% with a finer sum. Searches twice as long, from other seeds, changed the energy by at most 1.9% for eight boundaries in elemental metals and eight in compounds, but two of their resistances by 5 and 9%. For one boundary each in CoAl, RhAl, IrAl, NiSi and NiSi2, 22 Å of each crystal in place of 15 changed the resistance by at most 0.4%, though a crystal's potential had strayed by up to 0.5 eV. On 15 ordered grain boundaries in 11 conductors, 25 Å of each crystal in the slab changed the resistance by at most 0.5%. As a second code, SIESTA with TBtrans repeated 21 of our smaller general boundaries and faults in PBEsol, on the same structures and by the same formula. Of those, 9 had guests, and all were drawn at random. Our DFT code's whole resistance differed from SIESTA's by a median 0.9%, and by at most 19%.", "lab_check": "We found no usable measurement of the resistance of a boundary or fault in such a compound. On elemental metals' clean boundaries this method missed its lab check, as in earlier studies, since real polycrystals resisted up to several times as much. These energies haven't been compared with measurements.", "geometry": {"chosen": "At random, from the boundaries with unlike planes on the two sides that fit a small periodic cell, are turned by over 15° and lie over 10° from a symmetric one, leaving out those near Σ3 to Σ11. It stands for a general boundary, but isn't a draw from a real film's.", "lower grain": {"plane": "(1 -4 1)", "along_x": "[-1 -1 -3]"}, "upper grain": {"plane": "(-11 -4 5)", "along_x": "[-1 -1 -3]"}, "disorientation_deg": 35.4, "that_smallest_equivalent_rotation's_axis_from_the_boundary's_normal_deg": 18, "sigma": 27, "largest_strain_of_either_grain_in_the_plane_percent": 0.0, "r²SCAN_lattice_constants_A": [4.087, 4.087, 4.087]}, "energy_J_m2": {"r²SCAN": 1.17, "PBEsol": 1.16, "RPBE": 0.98}, "resistance": {"r²SCAN": {"specific_resistance_fOhm_m2": 1.77, "conductance_per_fOhm_m2": 0.2842, "perfect_crystal's_ballistic_conductance_per_fOhm_m2": {"lower grain": 0.577, "upper grain": 0.565}, "percent_of_channels_reflected": {"lower grain": 50.8, "upper grain": 49.7}, "percent_that_must_reflect_for_want_of_a_channel_at_the_same_wavevector_of_this_cell": {"lower grain": 6.0, "upper grain": 4.0}, "change_in_the_resistance_on_every_other_k_point_percent": 0.0}, "PBEsol": {"specific_resistance_fOhm_m2": 1.74, "conductance_per_fOhm_m2": 0.2867, "perfect_crystal's_ballistic_conductance_per_fOhm_m2": {"lower grain": 0.579, "upper grain": 0.568}, "percent_of_channels_reflected": {"lower grain": 50.5, "upper grain": 49.5}, "percent_that_must_reflect_for_want_of_a_channel_at_the_same_wavevector_of_this_cell": {"lower grain": 6.0, "upper grain": 4.0}, "change_in_the_resistance_on_every_other_k_point_percent": -0.1}, "LAK": {"specific_resistance_fOhm_m2": 1.78, "conductance_per_fOhm_m2": 0.2826, "perfect_crystal's_ballistic_conductance_per_fOhm_m2": {"lower grain": 0.576, "upper grain": 0.563}, "percent_of_channels_reflected": {"lower grain": 51.0, "upper grain": 49.8}, "percent_that_must_reflect_for_want_of_a_channel_at_the_same_wavevector_of_this_cell": {"lower grain": 6.0, "upper grain": 4.0}, "change_in_the_resistance_on_every_other_k_point_percent": -0.4}}, "its_range_across_methods_as_percent_of_their_mean": 2.2, "resistivity_that_one_such_boundary_across_a_line_every_10_nm_would_add_uOhm_cm": {"r²SCAN": 17.7, "PBEsol": 17.4, "LAK": 17.8}, "resistance_over_that_of_a_wall_that_scatters_every_electron_at_random": {"r²SCAN": 1.0, "PBEsol": 1.0, "LAK": 1.0}, "copper_by_the_same_methods": {"of": "the same boundary", "specific_resistance_fOhm_m2": {"r²SCAN": 0.167, "PBEsol": 0.168, "LAK": 0.171}, "this_one's_over_that": {"r²SCAN": 11, "PBEsol": 10, "LAK": 10}}, "another_form_of_this_boundary": {"about": "In r²SCAN, the next form, as the relaxation's mesh ranked them.", "energy_J_m2": 1.17, "specific_resistance_fOhm_m2": 1.84}, "the_boundary": {"about": "In r²SCAN, against the perfect crystal with as many atoms. An atom is disturbed if its dozen or so nearest neighbours lie, as a root mean square, over 0.29 Å from their places on either side, where one of the wrong element counts as missing.", "repeat's_area_A2": 212.6, "excess_volume_A3_per_A2": 0.44, "disturbed_atoms_per_nm2": 32.5, "thickness_of_their_layer_A": 7.0, "change_in_pairs_within_3.49_A_per_nm2": {"Al–Al": -8.9, "Al–Sc": -9.4, "Sc–Sc": 3.3}, "shortest_distances_A": {"Al–Al": {"here": 2.54, "in_the_bulk": 2.89}, "Al–Sc": {"here": 2.73, "in_the_bulk": 2.89}, "Sc–Sc": {"here": 3.22, "in_the_bulk": 4.09}}, "roomiest_hole's_distance_to_its_atoms_A": {"here": 2.42, "in_the_bulk": 2.04}}, "structure": {"repeat_in_the_plane_A": [[13.5538, 0.0, 0.0], [-6.1608, 15.6828, 0.0]], "lower_crystal": {"fills_the_heights_below_A": -0.241, "vectors_A": [[2.4643, 5.2276, 0.0], [-11.0895, 5.2276, 0.0], [-3.6965, -1.4521, 0.9632]], "atoms_A": [["Sc", 9.241, 5.228, 0.0], ["Al", 6.777, 4.792, -1.445], ["Al", 6.777, 6.389, 0.963], ["Al", 8.009, 7.406, -1.445]]}, "atoms_between_A": [["Al", 7.998, 2.617, -0.014], ["Sc", 9.231, 5.228, -0.008], ["Al", -3.08, 7.841, 0.0], ["Sc", 6.777, 0.0, 0.0], ["Sc", -1.838, 10.455, 0.008], ["Al", -0.605, 13.066, 0.014], ["Al", -0.618, 1.883, 0.462], ["Al", 0.61, 4.494, 0.466], ["Al", 5.557, 14.96, 0.482], ["Al", 4.336, 12.342, 0.485], ["Al", 3.096, 9.725, 0.485], ["Al", 1.846, 7.095, 0.486], ["Al", 6.77, 6.402, 0.928], ["Sc", 5.536, 3.784, 0.932], ["Al", 4.306, 1.158, 0.948], ["Sc", 8.014, 9.006, 0.971], ["Al", -4.312, 11.618, 0.976], ["Sc", -3.075, 14.229, 0.989], ["Al", 10.463, 3.046, 1.418], ["Al", 9.249, 0.45, 1.428], ["Al", -1.85, 5.672, 1.434], ["Al", 1.864, 13.511, 1.447], ["Al", 0.627, 10.88, 1.47], ["Al", -0.619, 8.262, 1.478], ["Sc", 1.827, 2.311, 1.922], ["Sc", 4.3, 7.552, 1.936], ["Al", 5.559, 10.167, 1.948], ["Al", 3.071, 4.92, 1.954], ["Al", -5.537, 15.397, 1.968], ["Sc", 6.786, 12.799, 1.972], ["Al", 9.247, 6.83, 2.388], ["Al", 6.781, 1.617, 2.398], ["Al", 7.98, 4.211, 2.409], ["Al", -0.601, 14.696, 2.414], ["Al", -3.06, 9.454, 2.42], ["Al", -1.83, 12.046, 2.434], ["Sc", 11.701, 0.866, 2.875], ["Al", -0.638, 3.478, 2.879], ["Sc", 0.589, 6.077, 2.892], ["Sc", 3.109, 11.338, 2.894], ["Al", 1.842, 8.694, 2.9], ["Al", 4.337, 13.949, 2.92], ["Al", 4.326, 2.681, 3.311], ["Al", 5.588, 5.402, 3.318], ["Al", 6.766, 7.983, 3.364], ["Al", 3.079, 0.152, 3.393], ["Al", 8.009, 10.633, 3.397], ["Al", -4.311, 13.233, 3.421], ["Sc", 10.446, 4.657, 3.782], ["Sc", 1.895, 15.127, 3.806], ["Al", 9.215, 2.048, 3.84], ["Al", 0.649, 12.525, 3.879], ["Sc", -0.599, 9.84, 3.908], ["Al", -1.834, 7.257, 3.983], ["Al", 1.733, 3.861, 4.327], ["Al", 4.315, 9.122, 4.368], ["Al", 3.013, 6.586, 4.37], ["Al", 5.522, 11.794, 4.402], ["Al", 0.603, 1.307, 4.412], ["Al", 6.773, 14.432, 4.426], ["Sc", 9.243, 8.432, 4.737], ["Sc", -1.836, 13.675, 4.787], ["Al", 5.607, 0.576, 4.795], ["Al", 8.015, 5.827, 4.836], ["Al", -3.035, 11.032, 4.881], ["Sc", 6.696, 3.241, 4.922], ["Al", 1.896, 10.337, 5.174], ["Al", 11.683, 2.492, 5.222], ["Al", 4.177, 4.396, 5.323], ["Al", 3.096, 12.993, 5.333], ["Al", 4.347, 15.591, 5.358], ["Al", -0.708, 5.161, 5.393], ["Al", 0.648, 7.605, 5.463], ["Al", 6.74, 9.57, 5.722], ["Sc", 7.991, 12.297, 5.808], ["Sc", 3.19, 1.76, 5.81], ["Sc", 5.533, 6.924, 5.813], ["Al", -4.28, 14.889, 5.865], ["Al", 9.202, 3.62, 6.178], ["Al", -0.552, 11.549, 6.18], ["Al", 8.0, 1.032, 6.208], ["Al", 0.697, 14.158, 6.278], ["Al", 10.388, 6.156, 6.321], ["Al", 5.456, 13.37, 6.792], ["Sc", 2.016, 5.195, 6.812], ["Sc", 4.163, 10.64, 6.833], ["Al", 3.114, 7.945, 6.839], ["Al", -0.008, 3.183, 6.942], ["Sc", -1.704, 8.641, 6.944], ["Sc", 13.034, 0.323, 7.003], ["Al", 9.203, 10.135, 7.027], ["Al", -1.66, 15.073, 7.16], ["Al", 8.183, 7.563, 7.186], ["Al", -2.971, 12.64, 7.441], ["Al", 7.155, 5.139, 7.477], ["Al", 1.104, 9.721, 7.508], ["Al", 10.516, 1.736, 7.522], ["Al", 4.735, 3.839, 7.745], ["Al", 1.912, 12.312, 7.782], ["Sc", 3.153, 14.835, 7.902], ["Al", 6.718, 10.864, 8.056], ["Al", 2.061, 2.376, 8.214], ["Al", 1.009, 7.233, 8.408], ["Sc", -1.301, 5.66, 8.44], ["Sc", 7.352, 2.578, 8.609], ["Al", 9.827, 4.141, 8.682], ["Al", -0.508, 11.817, 8.739], ["Al", 5.924, 7.561, 8.791], ["Al", 4.716, 1.26, 8.897], ["Al", 7.362, 13.567, 8.913], ["Sc", -3.917, 15.286, 8.941], ["Al", -2.704, 10.393, 9.047], ["Al", 3.587, 6.109, 9.091], ["Al", 8.417, 9.094, 9.287], ["Al", 12.214, 2.906, 9.447], ["Al", 1.067, 4.554, 9.457], ["Sc", 4.698, 12.402, 9.471], ["Al", 2.418, 10.61, 9.7], ["Al", 0.929, 15.63, 9.751], ["Al", 9.627, 1.44, 9.885], ["Al", -2.644, 7.81, 9.912], ["Al", -1.436, 14.143, 9.92], ["Sc", -0.203, 9.243, 9.946], ["Sc", 8.444, 6.322, 10.023], ["Al", 6.003, 4.834, 10.09], ["Al", -3.861, 12.613, 10.173], ["Al", 4.856, 9.647, 10.345], ["Sc", 3.504, 3.386, 10.394], ["Sc", 12.121, 0.187, 10.523], ["Al", 7.252, 11.238, 10.551], ["Al", 1.013, 1.763, 10.553], ["Al", 2.329, 8.119, 10.708], ["Al", 3.468, 14.503, 10.877], ["Sc", 1.05, 12.964, 10.89], ["Al", -0.193, 6.644, 10.94], ["Al", 10.917, 5.161, 10.999], ["Al", 8.441, 3.644, 11.129], ["Al", 5.993, 2.157, 11.255], ["Al", -1.422, 11.479, 11.292], ["Al", 3.521, 0.643, 11.416], ["Sc", -3.872, 10.006, 11.563], ["Al", -5.115, 14.804, 11.585], ["Sc", 4.796, 7.003, 11.589], ["Al", 7.216, 8.495, 11.6], ["Al", 2.295, 5.524, 11.833], ["Al", 5.952, 13.347, 11.844], ["Sc", -0.18, 3.999, 11.983], ["Al", 3.5, 11.835, 12.0], ["Al", 10.922, 2.469, 12.082], ["Al", 1.056, 10.33, 12.216], ["Sc", 8.402, 1.007, 12.352], ["Al", -0.195, 15.168, 12.371], ["Al", -1.43, 8.799, 12.403], ["Al", 9.676, 7.307, 12.507], ["Al", 7.21, 5.828, 12.602], ["Sc", -2.648, 13.68, 12.622], ["Al", 4.753, 4.352, 12.761], ["Al", 8.447, 12.196, 12.858], ["Al", 2.277, 2.819, 12.925], ["Sc", 5.962, 10.678, 12.994], ["Al", -0.213, 1.307, 13.052], ["Al", 3.52, 9.17, 13.096], ["Al", 4.742, 15.511, 13.224], ["Sc", 1.05, 7.667, 13.322], ["Al", 2.262, 14.004, 13.395], ["Al", -1.417, 6.154, 13.473], ["Sc", 9.67, 4.649, 13.571], ["Al", -0.17, 12.536, 13.594], ["Al", 7.198, 3.176, 13.733], ["Al", -2.64, 11.034, 13.846], ["Sc", 4.745, 1.669, 13.867], ["Al", 8.42, 9.508, 14.001], ["Al", 2.275, 0.174, 14.032], ["Al", 5.96, 8.01, 14.091], ["Sc", 7.213, 14.354, 14.215], ["Al", 3.522, 6.523, 14.241], ["Al", 4.741, 12.857, 14.405], ["Al", 1.062, 5.008, 14.41], ["Al", 12.142, 3.508, 14.537], ["Sc", 2.288, 11.353, 14.586], ["Al", 9.674, 2.001, 14.691], ["Al", -0.174, 9.856, 14.77], ["Al", 7.19, 0.498, 14.864], ["Sc", -2.65, 8.355, 14.935], ["Al", -1.416, 14.694, 15.027], ["Al", 8.434, 6.845, 15.049], ["Sc", 5.973, 5.349, 15.191], ["Al", -3.877, 13.201, 15.232], ["Al", 3.515, 3.852, 15.353], ["Al", 7.206, 11.695, 15.405], ["Sc", 1.054, 2.347, 15.493], ["Al", 4.738, 10.184, 15.556], ["Al", 12.135, 0.836, 15.639], ["Al", 2.298, 8.687, 15.712], ["Sc", 3.499, 15.02, 15.816], ["Al", -0.181, 7.183, 15.878], ["Al", 1.048, 13.529, 16.013], ["Al", 10.905, 5.687, 16.013]], "upper_crystal": {"fills_the_heights_above_A": 16.093, "vectors_A": [[-13.5538, 0.0, 0.0], [6.1608, -15.6828, 0.0], [-4.9287, -3.001, 0.3211]], "atoms_A": [["Sc", 9.673, -0.653, 15.852], ["Al", 7.209, -2.154, 16.013], ["Al", 7.209, 0.508, 14.889], ["Al", 8.441, -1.67, 13.444]]}}, "run_times": ["r²SCAN relaxation of the bulk, in our DFT code (4 atoms): 6 s on 16 vCPUs (AMD EPYC).", "search for the boundary's low forms, on the learned potentials NEP89, PET-MAD-XS and PET-MAD, 5 runs: 9,177 to 9,200 s each on 32 vCPUs (AMD EPYC, Intel Xeon).", "anneals by molecular dynamics, and relaxations with a learned potential, and not DFT, 3 runs (384 to 392 atoms): 643 to 765 s each on one shared H100.", "r²SCAN relaxation of a form of the boundary, in our DFT code, 17 runs (376 to 400 atoms): 12 to 28 s each on one H200.", "r²SCAN single points of the grains' perfect crystals, in our DFT code, 2 runs (4 atoms): 6 to 12 s each on one H200.", "r²SCAN relaxation of a form of the boundary, in our DFT code, 3 runs (388 to 400 atoms): 13 to 18 s each on one H100.", "r²SCAN single point of the bicrystal, in our DFT code, 2 runs (376 to 388 atoms): 55 to 65 s each on one H100.", "PBEsol relaxation of the bulk, in our DFT code (4 atoms): 6 s on 16 vCPUs (AMD EPYC).", "PBEsol single point of the bicrystal, in our DFT code (388 atoms): 31 s on one H100.", "PBEsol single points of the grains' perfect crystals, in our DFT code (4 atoms): 10 s on one H200.", "RPBE relaxation of the bulk, in our DFT code (4 atoms): 6 s on 16 vCPUs (AMD EPYC).", "RPBE single point of the bicrystal, in our DFT code (388 atoms): 32 s on one H200.", "RPBE single points of the grains' perfect crystals, in our DFT code (4 atoms): 11 s on one H200.", "r²SCAN transmission in our DFT code, 2 runs (564 to 570 atoms): 246 to 251 s each on one H200.", "PBEsol transmission in our DFT code (570 atoms): 214 s on one H200.", "LAK transmission in our DFT code (570 atoms): 904 s on one H200."]}